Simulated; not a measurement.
{"formula": "KAgScCl5", "space_group": "C2/c", "property": "refractive index and optical absorption", "method": {"name": "r²SCAN+rVV10 by independent particles, moved to HSE06's gap, without excitons, local fields, phonons or spin–orbit coupling", "program": "dft", "known_error": "In our tests on 54 crystals with direct gaps over 1.2 eV, it missed the refractive index measured below the gap by 3% on average, while Abbe numbers were about a quarter too high, and absorption near the edge was often only half the measured."}, "notes": ["The onsets rest on HSE06's gap, which is too narrow in such halides, and leave out excitons, which lower a real edge and so take back part of that error. In our tests on five, that gap lay from 1.5 eV under the measured edge of absorption to 0.3 above it.", "The remaining notes are on the crystal's structure and ground state.", "r²SCAN+rVV10 puts Cu's and Ag's filled d levels too high, so such a compound's gap is typically 1 to 2 eV too narrow, and can close."], "values": {"refractive_index_at_long_wavelengths": 1.79, "electronic_permittivity": 3.19, "refractive_index_at_589_nm": 1.83, "refractive_index_at_589_nm_by_polarisation": {"at 34° from c": 1.79, "at 50° from a": 1.84, "along b": 1.85}, "birefringence_at_long_wavelengths": 0.049, "birefringence_at_589_nm": 0.058, "abbe_number": 27, "onset_of_direct_absorption_at_1_per_μm_eV": 4.37, "onset_above_band_gap_eV": 0.14, "onset_of_direct_absorption_at_10_per_μm_eV": 4.71, "direct_absorption_at_589_nm_per_μm": 0, "efficiency_of_an_ideal_solar_cell_0.5_μm_thick_by_direct_absorption_percent": 0.0}, "structure": {"cell": {"a": 8.028, "b": 11.784, "c": 9.293, "beta": 105.87}, "sites": [["K", "4e", 0, 0.3555, 0.25], ["Ag", "4e", 0, 0.6655, 0.25], ["Sc", "4a", 0, 0, 0], ["Cl", "4e", 0, 0.0825, 0.25], ["Cl", "8f", 0.1158, 0.1853, 0.5997], ["Cl", "8f", 0.1963, 0.4364, 0.9734]], "relaxed_in": "r²SCAN+rVV10", "starting_structure": "a calculated one from the Alexandria database"}, "ground_state": {"method": "r²SCAN+rVV10", "program": "dft", "energy_above_hull_meV_per_atom": 41, "magnetic_order": "none"}, "notes_on_the_results": {"notes": ["Every transition is moved up by 1.20 eV, which makes the least direct gap 4.22 eV, as in HSE06. That is also its band gap.", "The transition across r²SCAN+rVV10's least direct gap, at Γ, is weak: its Kane energy 2|p|²/m is 0.10 eV, as a mean over polarisations. The first transition at that point whose mean Kane energy is 1 eV or more lies 1.51 eV higher.", "Some polarisation reaches 1 per μm at 4.27 eV, and at 4.48 eV all of them do, a spread of 0.21 eV. The first polarisation lies at 12° from a and the last nearly perpendicular to the ab plane, 72° apart.", "Up to 11 eV, the mean ε₂, smoothed by 0.1 eV, has peaks of 2.3 at 4.9 eV, 2.8 at 6.3 eV and 2.9 at 9.6 eV."]}, "run_times": {"this_property": ["HSE06 single point with band energies (16 atoms, 12 k-points, bands at 4 k-points): 26 s on 16 vCPUs (Intel Xeon).", "r²SCAN+rVV10 single point with independent-particle optics (16 atoms, 45 k-points, 161 bands, k·p interpolation between the k-points): 2.6 min on 4 vCPUs (Intel Xeon).", "r²SCAN+rVV10 single point with independent-particle optics (16 atoms, 45 k-points, 1 k-point for the optics, 44 empty bands): 71 s on 4 vCPUs (Intel Xeon).", "Together these used 22 vCPU-minutes."]}}